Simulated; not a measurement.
{"formula": "InO", "space_group": "I4/mmm", "property": "refractive index and optical absorption", "method": {"name": "r²SCAN by independent particles, moved to HSE06's gap, without excitons, local fields, phonons or spin–orbit coupling", "program": "dft", "known_error": "In our tests on 54 crystals with direct gaps over 1.2 eV, it missed the refractive index measured below the gap by 3% on average, while Abbe numbers were about a quarter too high, and absorption near the edge was often only half the measured."}, "notes": ["The onsets share the error of HSE06's gap. In our tests on 31 oxides and halides of Zn, Cd, Ga, In, Ge, Sn or Sb, HSE06's gap was nearly always narrower than the measured one, by 0.55 eV on average.", "Coordinates of k are in the reciprocal axes of the conventional cell.", "The remaining notes are on the crystal's structure and ground state.", "The gap of an oxide of Zn, Cd, In or tetravalent Sn in r²SCAN is often half the real one."], "values": {"refractive_index_at_long_wavelengths": 2.2, "electronic_permittivity": 4.88, "refractive_index_at_589_nm": 2.36, "refractive_index_at_589_nm_by_polarisation": {"across c": 2.2, "along c": 2.68}, "birefringence_at_long_wavelengths": 0.331, "birefringence_at_589_nm": 0.487, "abbe_number": null, "onset_of_direct_absorption_at_1_per_μm_eV": 1.67, "onset_above_band_gap_eV": 0.03, "onset_of_direct_absorption_at_10_per_μm_eV": 3.58, "direct_absorption_at_589_nm_per_μm": 4.3, "efficiency_of_an_ideal_solar_cell_0.5_μm_thick_by_direct_absorption_percent": 28.5}, "structure": {"cell": {"a": 3.914, "c": 9.507}, "sites": [["In", "4e", 0, 0, 0.1458], ["O", "4d", 0, 0.5, 0.25]], "relaxed_in": "r²SCAN", "starting_structure": "a calculated one from the Alexandria database"}, "ground_state": {"method": "r²SCAN", "program": "dft", "energy_above_hull_meV_per_atom": 0, "magnetic_order": "none"}, "notes_on_the_results": {"notes": ["Every transition is moved up by 0.56 eV, which makes the least direct gap 1.64 eV, as in HSE06. That is also its band gap.", "The transition across r²SCAN's least direct gap, at the zone-boundary point k = (0, 0, 1), is allowed: its Kane energy 2|p|²/m is 4.4 eV, as a mean over polarisations (0.00 across c and 13 along c).", "Some polarisation reaches 1 per μm at 1.64 eV, and at 3.27 eV all of them do, a spread of 1.63 eV. By axis, it is first reached at 3.27 eV across c and 1.64 eV along c.", "Up to 9 eV, the mean ε₂, smoothed, has peaks of 7.3 at 5.1 eV and 4.4 at 6.8 eV.", "Light of 589 nm lies above the direct gap, so the index there is the real part of a complex one, which we haven't tested and which can change fast with the wavelength. The mean index doesn't rise from 656 nm to 486, where it is 2.38 and 2.34, so it has no Abbe number.", "The mean indices, the absorption, its onsets and the efficiency are from n and k averaged over the three principal polarisations, whose permittivities are the eigenvalues of the complex tensor. The electronic permittivity is the mean of those eigenvalues in the static limit, and so needn't be the mean index squared. At 589 nm the three polarisations have indices of 2.20, 2.20 and 2.68, and coefficients 4πk/λ of 0.12, 0.12 and 13 per μm. Where the polarisations differ much, a real film or powder can be far from their mean, depending on its grains' size and orientation.", "Sunlight (AM1.5G) offers 24.5 mA/cm² above the band gap of 1.64 eV, of which a film 500 nm thick on a mirror, with no reflection at its front, absorbs 23.1. With only the radiative loss of a perfect absorber with that gap, a film's efficiency would be 28.5%."]}, "run_times": {"this_property": ["HSE06 single point with band energies (4 atoms, 243 k-points, bands at 1 k-point): 21 s on 16 vCPUs (AMD EPYC).", "r²SCAN single point with independent-particle optics, 2 runs (4 atoms, 200 k-points): 4 s (1 k-point for the optics, 7 empty bands) and 18 s (16 empty bands) on 4 vCPUs (Intel Xeon).", "Together these used 7.1 vCPU-minutes."]}}